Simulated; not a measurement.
{"formula": "SmCu2Si2", "space_group": "I4/mmm", "property": "relaxed structure and formation energy", "method": {"name": "r²SCAN", "program": "our DFT code", "known_error": "On compounds of trivalent lanthanides with 4f in the core in our tests, it missed measured volumes by 1.5% and five formation enthalpies by 0.1 eV per atom on average. Its competing phases and elements may have used one too. Put on one zero, their energies agreed within 0.13 meV per atom in nine of ten, but about one magnetic run in fifty ended in another state."}, "notes": ["A learned potential took the relaxation's first steps, and DFT finished it. No distortion of lower symmetry was looked for, except any that an order of spins or orbitals brings, so the crystal may be unstable against one.", "The hull is built from a list of measured and predicted phases of these elements, in the same method. Most of those were relaxed by a learned potential and then loosely by DFT, which in a few left the potential's cell as it was.", "The states at the Fermi level are averaged over about 0.1 eV.", "The formation energy is relative to rhombohedral Sm, fcc Cu and diamond Si.", "Sm is calculated as trivalent, with its 4f electrons held in the core, so their moment and levels are left out. Its PAW file is pslibrary's, regenerated with an added f projector that was set by agreement with VASP.", "Holding 4f in the core leaves false steps in formation energy from one lanthanide to the next. The energy above the hull mostly cancels these steps. A frozen 4f shell overstates the lanthanides' contraction. In our r²SCAN tests against measured cells, insulators' volumes were typically 2% too large with Pr or Nd and 1 to 2% too small with Dy to Tm, against 0.5% too large with Y, La or Lu."], "structure": {"cell": {"a": 4.022, "c": 9.894}, "sites": [["Sm", "2a", 0, 0, 0], ["Cu", "4d", 0, 0.5, 0.25], ["Si", "4e", 0, 0, 0.3796]], "relaxed_in": "r²SCAN", "before_relaxation": {"source": "a calculated one from the Materials Project", "space_group": "I4/mmm", "cell": {"a": 4.03, "c": 9.865}, "sites": [["Sm", "2a", 0, 0, 0], ["Cu", "4d", 0, 0.5, 0.25], ["Si", "4e", 0, 0, 0.3794]]}}, "values": {"formation_energy_eV_per_atom": -0.645, "energy_above_hull_meV_per_atom": 0, "band_gap_eV": 0.0, "states_at_fermi_level_per_eV_per_atom": 0.24, "unenhanced_sommerfeld_coefficient_mJ_per_K2_per_mol_of_atoms": 0.56, "density_g_per_cm3": 6.92, "volume_Å3_per_atom": 16.0, "magnetic_order_without_4f_moments": "none", "dimensions_of_bonding": 3, "is_polar": false, "nearest_neighbours_Å": {"Si–Si": 2.38, "Cu–Si": 2.39, "Sm–Si": 3.08}, "neighbours": {"Sm": "8 Si at 3.08 Å and 8 Cu at 3.19 Å", "Cu": "4 Si at 2.39 Å, 4 Cu at 2.84 Å and 4 Sm at 3.19 Å", "Si": "1 Si at 2.38 Å, 4 Cu at 2.39 Å and 4 Sm at 3.08 Å"}, "lowest_mixture_of_other_formulas": [{"formula": "SmCu9Si4", "space_group": "I4/mcm", "share_of_atoms": 0.467, "formation_energy_eV_per_atom": -0.292, "structure_is_by_analogy": true}, {"formula": "Sm2CuSi3", "space_group": "Fmmm", "share_of_atoms": 0.4, "formation_energy_eV_per_atom": -0.829, "structure_is_from": "Alexandria"}, {"formula": "SmCuSi2", "space_group": "Cmcm", "share_of_atoms": 0.133, "formation_energy_eV_per_atom": -0.659, "structure_is_from": "Alexandria"}], "energy_above_that_mixture_meV_per_atom": -89}, "notes_on_the_results": {"notes": ["Learned potentials relaxed some other structures of this formula and put them higher, and DFT didn't calculate them. The nearest is in space group P4/nmm, and is estimated to lie about 70 meV per atom higher.", "The relaxed crystal is itself among the listed phases, one from the Materials Project, and the Materials Project or the COD lists a sample in its space group.", "No lower state came from starting with parallel spins."]}, "run_times": {"relaxation_and_ground_state": ["The learned potential PET-OMat, first guess at the structure, which DFT may not use (5 atoms): 10 s on 4 vCPUs (Intel Xeon).", "Our DFT code, r²SCAN single point, 5 runs (5 atoms): from 5 s (400 k-points, light settings) to 8 s (1,125 k-points) on 4 vCPUs (AMD EPYC), summing to 34 s.", "Our DFT code, r²SCAN relaxation, 2 runs (5 atoms): 11 s (512 k-points, 6 steps) and 15 s (1,125 k-points, 5 steps) on 4 vCPUs (AMD EPYC).", "Our DFT code, r²SCAN single point with band energies (5 atoms, 576 k-points, bands at 284 k-points): 12 s on 4 vCPUs (AMD EPYC).", "Together these used 5.5 vCPU-minutes."]}}